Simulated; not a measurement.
{"formula": "Na2Ca3Al2F14", "space_group": "I2_13", "property": "Bader charges", "method": {"name": "r²SCAN, with Bader's analysis of the density", "program": "our DFT code", "known_error": "In our tests on over 100 crystals, our DFT code's and VASP's mean charges of an element differed by 0.01 e in the median, and by about 0.3 e at most, in perchlorates, where our DFT code's match a calculation with all the electrons."}, "notes": ["A Bader charge is not an oxidation state: in a salt it's usually smaller, and in an alloy it also counts how the atoms share the space.", "Our own script averages the atoms' charges, and gives any maximum of the density on a bond between two like atoms of a non-metal or metalloid to those atoms.", "The remaining notes are on the crystal's structure and ground state.", "The gap of a halide in r²SCAN is typically 25 to 35% too narrow, by our tests."], "structure": {"cell": {"a": 10.201}, "sites": [["Na", "8a", 0.0844, 0.0844, 0.0844], ["Ca", "12b", 0.4663, 0, 0.25], ["Al", "8a", 0.2472, 0.2472, 0.2472], ["F", "8a", 0.4605, 0.4605, 0.4605], ["F", "24c", 0.1194, 0.136, 0.3058], ["F", "24c", 0.1364, 0.3631, 0.8142]], "relaxed_in": "r²SCAN", "starting_structure": "a measured one from the Crystallography Open Database"}, "values": {"mean_charges_e": {"Na": 0.91, "Ca": 1.7, "Al": 2.63, "F": -0.87}, "mean_basin_volumes_Å3": {"Na": 8.6, "Ca": 11.3, "Al": 3.0, "F": 14.7}}, "ground_state": {"method": "r²SCAN", "program": "our DFT code", "energy_above_hull_meV_per_atom": 0, "magnetic_order": "none"}, "run_times": {"this_property": ["Our DFT code, r²SCAN single point with Bader charges (42 atoms, 5×5×5 k-mesh): 16 s on 16 vCPUs (AMD EPYC)."]}}